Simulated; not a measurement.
{"title": "GeCl₃* → GeCl₂* + Cl*, at the two atoms of one dimer (Ge–GeCl₃ and Ge–Cl) on Ge(001)-2×1", "sort": "decomposition of an adsorbed fragment", "process": "epitaxy on Ge from the vapour, or its doping, pretreatment or contamination", "equation": "GeCl₃* → GeCl₂* + Cl*", "surface": "Ge(001)-2×1: rows of dimers, eight to a cell. It is clean but for the reacting site. The site is the two atoms of one dimer (Ge and Ge), of which the first bears GeCl₃ and the second Cl. In the equation, * marks a group on the surface.", "series": [{"series": "decomposition of an adsorbed fragment, as the reaction changes (crystal: Ge; face: (001)-2×1; cover of the other sites: none; site: the two atoms of one dimer; other atom's group: Cl)", "what_changes": "the reaction", "here": "GeCl₃* → GeCl₂* + Cl*, at the two atoms of one dimer (Ge–GeCl₃ and Ge–Cl)"}, {"series": "decomposition of an adsorbed fragment, as the crystal changes (reaction: GeCl₃* → GeCl₂* + Cl*; face: (001)-2×1; cover of the other sites: none; site: the two atoms of one dimer; other atom's group: Cl)", "what_changes": "the crystal", "here": "Ge, at the two atoms of one dimer (Ge–GeCl₃ and Ge–Cl)"}, {"series": "decomposition of an adsorbed fragment, as the site changes (reaction: GeCl₃* → GeCl₂* + Cl*; crystal: Ge; face: (001)-2×1; cover of the other sites: none; other atom's group: Cl)", "what_changes": "the site", "here": "at the two atoms of one dimer (Ge–GeCl₃ and Ge–Cl)"}], "method": {"slab": "The slab has 7 atomic layers, and was built at the bulk's r²SCAN+rVV10 lattice constants. Its lowest two layers are held, as is the underside's ending of H. The top's reconstruction and cover were chosen, and weren't tested against others. For this record DFT relaxed all but the 64 held atoms of the slab's 149 (Ge₁₁₃H₃₂Cl₄), in a periodic cell of 16.00 by 16.00 Å at 90° (2.56 nm²) that is 25 Å high.", "dft": "Plane-wave PAW DFT in our DFT code, with a cutoff of 510 eV (around which the plane waves fade out), the single k-point (0.25, 0.25), Gaussian smearing of 0.02 eV and a dipole correction. Structures were converged on r²SCAN+rVV10's own forces, to 0.03 eV/Å unless a doubt says otherwise, by our optimiser, in which a learned potential only chooses the next point. Each energy is then a single point with a search for lower electronic states, magnetic ones included. The values in HSE06-D3(BJ), rev-vdW-DF2 and RPBE are such single points on r²SCAN+rVV10's structures, and not those methods' own minima or saddles. RPBE has no dispersion term, so can put a state that dispersion binds, as it does a large adsorbed molecule, far too high.", "search": "Paths were searched with the potential PET-MAD (PET-MAD-S 1.6, learned from r²SCAN without spin), with D3(BJ) added. From 7 choices of reacting atoms it relaxed 97 poses with the bonds half made, tried to climb from 21 of them to saddles, and drove the bonds from 10 other starts, and found 7 paths, repeats included. The choices were of these sorts: the group's Cl moves to a surface Ge atom that is two bonds from its site, and its Ge atom bonds to a surface Ge atom that is bonded to its site; the group's Cl moves to a surface Ge atom that is two bonds from its site, and its Ge atom bonds to a surface Ge atom that is two bonds from its site; the group's Cl moves to a surface Ge atom that is three or more bonds from its site, and its Ge atom bonds to a surface Ge atom that is bonded to its site; the group's Cl moves to a surface Ge atom that is three or more bonds from its site, and its Ge atom bonds to a surface Ge atom that is two bonds from its site. 2 of the lowest paths were then tried in DFT. The record gives one that runs downhill from the gas if there is one, and otherwise the lowest, preferring those without side reactions. Each saddle has a negative curvature in DFT, and was followed down on both sides. A lower path, or another reaction altogether, may exist.", "zero_point_terms": "They are harmonic, from the vibrations of 13 atoms at and around the reacting bonds, with all the others held. Each is for r²SCAN+rVV10's own states, and needn't suit a method whose value is between others.", "warnings": "The optimiser's points go through the program's interface for dynamics, which can warn of a trajectory's energy whenever the search jumps to an unrelated structure. A real change of electronic state at a given structure shows against its single point, and is then listed as a doubt."}, "known_errors": ["This sort of step missed our check against measurements. Against a barrier that we estimated from the measured lifetime of SiH₃ on Si(001) and an assumed prefactor, with zero-point terms added and the lowest of our mechanisms, r²SCAN+rVV10 was 0.34 eV too low (36% of its size). On the same structures the error was 0.34 eV (37%) in HSE06-D3(BJ), 0.53 eV (56%) in rev-vdW-DF2, 0.40 eV (43%) in RPBE.", "In 94 random steps of this kind, a second search with two to four times the tries found a path more than 0.1 eV lower, or one with no barrier, in 6, where barriers averaged 1.0 eV. Six slower ones hadn't ended, and neither search can find a mechanism that wasn't among its routes.", "On our structures, mostly of non-metals, VASP's single points repeated 133 of r²SCAN+rVV10's barriers to 0.008 eV on average (1% of their mean size), and 159 reaction energies to 0.012 eV (1%). A finer k-mesh moved such values by under 0.01 eV on average (under 1%), and by 0.17 eV at most.", "Energies are electronic ones, extrapolated to no smearing, with no zero-point, thermal or entropy terms and no spin–orbit coupling. They hold for this slab and coverage, and the slab's size wasn't varied for this case."], "doubts": ["Some of these results are doubtful; see the notes after them."], "reacting_bonds": {"site_and_mechanism": "the group's Cl moves to a surface Ge atom that is two bonds from its site, and its Ge atom bonds to a surface Ge atom that is two bonds from its site", "bonds_to_form": ["Cl148–Ge7", "Ge146–Ge15"], "bonds_to_break": ["Ge146–Cl148"]}, "outcome": "One saddle was found on the path.", "values": [{"quantity": "barrier", "definition": "The energy of the saddle less that of the surface before the step. The path itself starts 0.44 eV above the latter, and no barrier between those two was calculated.", "eV": {"r²SCAN+rVV10": 0.89, "HSE06-D3(BJ)": 1.05, "rev-vdW-DF2": 0.67, "RPBE": 0.74}, "agreement": "The slab's 3 methods with dispersion span 0.38 eV, or 43% of r²SCAN+rVV10's value.", "zero_point_term_to_add_eV": {"r²SCAN+rVV10": -0.02}}, {"quantity": "reverse barrier", "definition": "The energy of the saddle less that of the path's end.", "eV": {"r²SCAN+rVV10": 1.02, "HSE06-D3(BJ)": 1.04, "rev-vdW-DF2": 0.5, "RPBE": 0.6}, "agreement": "The slab's 3 methods with dispersion span 0.54 eV, or 53% of r²SCAN+rVV10's value.", "zero_point_term_to_add_eV": {"r²SCAN+rVV10": -0.03}}, {"quantity": "reaction energy", "definition": "The energy of the path's end less that of the surface before the step. It's negative where the step releases energy. The product is the minimum in which this path ends, relaxed again from a start with unpaired spins, and may not be the lowest.", "eV": {"r²SCAN+rVV10": -0.13, "HSE06-D3(BJ)": 0.01, "rev-vdW-DF2": 0.16, "RPBE": 0.14}, "agreement": "The slab's 3 methods with dispersion disagree on the sign, and span 0.29 eV, or 223% of r²SCAN+rVV10's value. RPBE, without dispersion, has the opposite sign to r²SCAN+rVV10.", "zero_point_term_to_add_eV": {"r²SCAN+rVV10": 0.01}}, {"quantity": "reaction energy to the lowest product found", "definition": "The same equation's energy, to the lowest product of a separate search over sites and conformers, which was built by rule and relaxed by DFT. No path to that product was calculated. This case's series take this value. Its route or site, before it relaxed: the group's Ge atom bridges to a Ge atom of the next dimer along the row, and what it loses takes that dimer's other atom. In it Ge15 is bonded to Ge27, Ge16, Ge31 and Ge146; Ge16 is bonded to Cl147, Ge28, Ge32 and Ge15; Ge146 is bonded to Cl149, Cl148, Ge11 and Ge15; Cl147 is bonded to Ge16.", "eV": {"r²SCAN+rVV10": -0.49, "HSE06-D3(BJ)": -0.42, "rev-vdW-DF2": -0.38, "RPBE": -0.35}, "agreement": "The slab's 3 methods with dispersion agree on the sign, and span 0.11 eV, or 22% of r²SCAN+rVV10's value. RPBE, without dispersion, has the same sign as r²SCAN+rVV10."}], "rate_constants": {"about": "log₁₀ of rates in s⁻¹ over one saddle at one site, by harmonic transition-state theory. Each takes its method's energies, and r²SCAN+rVV10's quantum vibrations of the atoms that the zero-point terms cover, with those under 50 cm⁻¹ raised to that. The spread is that of the methods with dispersion. It isn't the whole error, since tunnelling, other paths, anharmonic motion and the other atoms' entropy are left out. None is given where a barrier is too low for the theory, or from a molecule that the method binds by under 3kT. They haven't been checked against measurements, and aren't rates of growth or etching.", "tables": [{"of": "From the surface before the step over the saddle.", "rates": [{"celsius": 300, "log10_per_second": {"r²SCAN+rVV10": 5.7, "HSE06-D3(BJ)": 4.2, "rev-vdW-DF2": 7.6, "RPBE": 7.0}, "spread_in_decades": 3.4}, {"celsius": 400, "log10_per_second": {"r²SCAN+rVV10": 6.8, "HSE06-D3(BJ)": 5.6, "rev-vdW-DF2": 8.5, "RPBE": 7.9}, "spread_in_decades": 2.9}, {"celsius": 500, "log10_per_second": {"r²SCAN+rVV10": 7.7, "HSE06-D3(BJ)": 6.6, "rev-vdW-DF2": 9.1, "RPBE": 8.6}, "spread_in_decades": 2.5}]}, {"of": "Backwards from the path's end over the saddle.", "rates": [{"celsius": 300, "log10_per_second": {"r²SCAN+rVV10": 4.6, "HSE06-D3(BJ)": 4.4, "rev-vdW-DF2": 9.1, "RPBE": 8.3}, "spread_in_decades": 4.7}, {"celsius": 400, "log10_per_second": {"r²SCAN+rVV10": 5.9, "HSE06-D3(BJ)": 5.8, "rev-vdW-DF2": 9.8, "RPBE": 9.0}, "spread_in_decades": 4.0}, {"celsius": 500, "log10_per_second": {"r²SCAN+rVV10": 6.9, "HSE06-D3(BJ)": 6.8, "rev-vdW-DF2": 10.3, "RPBE": 9.6}, "spread_in_decades": 3.5}]}]}, "states": {"about": "All of these are r²SCAN+rVV10's, unless a key names another method. An atom's number is its place in the cell, and a bonded neighbour is any atom within about 1.3 times the sum of the covalent radii, which at a saddle can be a mere contact. Energies count from the surface before the step, with any arriving gas far away. An imaginary wavenumber is from DFT's curvature along a direction that the optimiser's model gave, so its size is a lower limit. Bader's charges are left out where their basins were doubtful, and on a slab with covalent bonds between like atoms, where their signs can mislead. Löwdin's are on another scale, and are too positive by the electrons that their orbitals miss, as their mean shows. Atoms' moments are Hirshfeld's. A slab's gap and edges are those of the whole thin slab at its k-points, surface states and underside included, so they aren't the material's own. Those points omit Γ, so they can overstate even the slab's gap, and serve only to compare states. The dipole is the whole cell's, and is positive where its positive end is on top.", "in_order": [{"state": "the surface before the step", "is": "a minimum", "energy_eV": 0.0, "lengths_Å": {"Cl148–Ge7": 5.22, "Ge146–Ge15": 4.45, "Ge146–Cl148": 2.14}, "bonded_neighbours_Å": {"Ge7": "Ge19 2.44, Ge23 2.44, Ge8 2.52", "Ge15": "Ge27 2.44, Ge31 2.45, Ge16 2.54", "Ge146": "Cl148 2.14, Cl149 2.18, Cl147 2.18, Ge11 2.42", "Cl148": "Ge146 2.14"}, "loewdin_charges_e": {"Ge7": 0.21, "Ge15": 0.23, "Ge146": 0.79, "Cl148": -0.21, "mean of all atoms": 0.03}, "gap_eV": {"r²SCAN+rVV10": 0.78, "HSE06-D3(BJ)": 1.14}, "band_edges_from_the_vacuum_eV": {"r²SCAN+rVV10": {"highest_filled": -5.5, "lowest_empty": -4.71}, "HSE06-D3(BJ)": {"highest_filled": -5.61, "lowest_empty": -4.47}}, "dipole_e_Å": -0.61}, {"state": "the path's start", "is": "a minimum", "energy_eV": 0.44, "lengths_Å": {"Cl148–Ge7": 2.52, "Ge146–Ge15": 5.05, "Ge146–Cl148": 2.35}, "other_bonds_since_the_reactants": "Ge3–Ge47 formed"}, {"state": "the saddle", "is": "a saddle", "energy_eV": 0.89, "lengths_Å": {"Cl148–Ge7": 2.22, "Ge146–Ge15": 4.07, "Ge146–Cl148": 3.84}, "angles_deg": {"Ge146–Cl148–Ge7": 98, "Cl148–Ge146–Ge15": 155}, "imaginary_wavenumber_per_cm": 65, "bonded_neighbours_Å": {"Ge7": "Cl148 2.22, Ge23 2.47, Ge19 2.50, Ge8 2.58", "Ge15": "Ge27 2.48, Ge31 2.49, Ge16 2.71", "Ge146": "Cl149 2.13, Cl147 2.17, Ge11 2.50", "Cl148": "Ge7 2.22"}, "loewdin_charges_e": {"Ge7": 0.3, "Ge15": -0.08, "Ge146": 0.71, "Cl148": -0.28, "mean of all atoms": 0.03}, "gap_eV": {"r²SCAN+rVV10": 0.55, "HSE06-D3(BJ)": 0.77}, "dipole_e_Å": -0.5, "other_bonds_since_the_reactants": "Ge3–Ge47 formed"}, {"state": "the path's end", "is": "a minimum", "energy_eV": -0.13, "lengths_Å": {"Cl148–Ge7": 2.18, "Ge146–Ge15": 2.56, "Ge146–Cl148": 6.05}, "bonded_neighbours_Å": {"Ge7": "Cl148 2.18, Ge23 2.47, Ge19 2.47, Ge8 2.52", "Ge15": "Ge27 2.45, Ge31 2.51, Ge16 2.52, Ge146 2.56", "Ge146": "Cl149 2.17, Cl147 2.20, Ge11 2.54, Ge15 2.56", "Cl148": "Ge7 2.18"}, "loewdin_charges_e": {"Ge7": 0.32, "Ge15": 0.01, "Ge146": 0.58, "Cl148": -0.26, "mean of all atoms": 0.03}, "moments_muB": {"cell": 0.0, "Ge8": 0.53, "Ge16": -0.52}, "gap_eV": {"r²SCAN+rVV10": 0.67, "HSE06-D3(BJ)": 1.01}, "dipole_e_Å": -0.8}]}, "structures": {"about": "Positions in Å of the reacting groups and the atoms that hold them, with the vacuum along +z. The slab is periodic in its plane, so two bonded atoms may be printed a cell apart. The minima and saddles are r²SCAN+rVV10's.", "the path's start": "Ge7 9.02 4.04 15.13; Ge8 11.50 3.97 15.79; Ge11 8.82 7.94 15.11; Ge15 8.65 11.90 15.80; Ge16 11.37 11.90 15.81; Ge19 8.06 2.00 14.08; Ge23 8.13 5.96 13.87; Ge27 8.08 10.11 14.15; Ge31 7.99 13.67 14.20; Ge146 7.84 7.13 17.23; Cl147 5.67 7.32 17.23; Cl148 7.99 4.78 17.31; Cl149 8.43 7.58 19.24", "the saddle": "Ge7 8.94 3.96 15.32; Ge8 11.47 3.94 15.81; Ge11 8.86 7.96 14.98; Ge15 8.67 11.79 15.76; Ge16 11.37 11.89 15.80; Ge19 8.08 1.99 14.05; Ge23 8.09 5.86 13.98; Ge27 8.10 10.10 14.03; Ge31 7.98 13.64 14.24; Ge146 7.84 8.10 17.26; Cl147 5.68 8.06 17.26; Cl148 7.83 4.26 17.22; Cl149 8.41 7.70 19.28", "the path's end": "Ge7 8.82 4.00 15.33; Ge8 11.34 3.97 15.38; Ge11 8.77 8.16 15.33; Ge15 8.82 11.76 15.32; Ge16 11.33 11.98 15.34; Ge19 8.07 2.00 14.09; Ge23 8.07 6.05 14.18; Ge27 8.16 9.97 13.79; Ge31 8.03 13.89 14.24; Ge146 8.18 9.97 17.03; Cl147 5.98 9.91 17.14; Cl148 8.01 3.93 17.36; Cl149 8.84 9.98 19.09"}, "notes_on_the_results": {"doubts": ["A further relaxation, which began with an unpaired electron on each lone dangling bond, lowered the path's end by 0.04 eV in r²SCAN+rVV10, and the values use that form. The way to it wasn't calculated, and any other state with two such bonds may be too high by about as much.", "The path's start lies 0.44 eV above the surface before the step. No path up to it was converged, so a higher saddle may lie there.", "By the path's start, Ge3–Ge47 formed too. The equation doesn't show that, and the energies include it."]}, "run_times": ["relaxations with the learned potential PET-MAD and D3(BJ) (149 atoms): 53 s on 8 vCPUs (AMD EPYC).", "r²SCAN+rVV10 relaxation in our DFT code, with the learned potential PET-MAD choosing the steps, 11 runs (149 to 151 atoms): 97 to 2,168 s each on 16 vCPUs (AMD EPYC, Intel Xeon).", "r²SCAN+rVV10 single point in our DFT code, with a search for lower electronic states, 12 runs (149 atoms): 366 to 1,238 s each on 16 vCPUs (AMD EPYC, AMD EPYC 9755, Intel Xeon, Intel Xeon 6975P-C).", "search for the step's paths with the learned potential PET-MAD and D3(BJ) (149 atoms): 2,591 s on 16 vCPUs (Intel Xeon).", "r²SCAN+rVV10 search for saddles and their ends in our DFT code, with the learned potential PET-MAD choosing the steps (149 atoms): 2,009 s on 16 vCPUs (AMD EPYC).", "rev-vdW-DF2 single point in our DFT code, with a search for lower electronic states, 2 runs (149 atoms): 201 to 246 s each on 16 vCPUs (Intel Xeon).", "RPBE single point in our DFT code, with a search for lower electronic states, 2 runs (149 atoms): 436 to 548 s each on 16 vCPUs (Intel Xeon).", "a run of our DFT code that needed more memory (149 atoms): 780 s on 16 vCPUs (AMD EPYC 9755).", "HSE06-D3(BJ) single point in our DFT code, with a search for lower electronic states (149 atoms): 1,687 s on 32 vCPUs (Intel Xeon).", "rev-vdW-DF2 single points on 2 structures in our DFT code, with a search for lower electronic states (149 atoms): 627 s on 16 vCPUs (Intel Xeon).", "RPBE single points on 2 structures in our DFT code, with a search for lower electronic states (149 atoms): 1,486 s on 16 vCPUs (Intel Xeon).", "HSE06-D3(BJ) single points on 2 structures in our DFT code, with a search for lower electronic states (149 atoms): 1,733 s on 32 vCPUs (AMD EPYC).", "r²SCAN+rVV10 force constants by finite differences in our DFT code, 3 runs (149 atoms): 2,008 to 7,277 s each on 16 vCPUs (AMD EPYC, Intel Xeon).", "search for the lowest product with the learned potential PET-MAD and D3(BJ) (149 atoms): 554 s on 16 vCPUs (AMD EPYC).", "HSE06-D3(BJ) single point in our DFT code, with a search for lower electronic states (149 atoms): 44 s on one H100."]}